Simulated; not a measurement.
{"formula": "RbAsBrF3", "space_group": "P-1", "property": "relaxed structure and formation energy", "method": {"name": "r²SCAN", "program": "dft", "known_error": "On oxides and halides in our tests, it missed measured formation enthalpies by 0.07 eV per atom and volumes by 1% on average. Its competing phases and elements may have used any of our builds. Put on one zero, their energies agreed within 0.13 meV per atom in nine of ten, but about one magnetic run in fifty ended in another state."}, "notes": ["The hull is built from a list of measured and predicted phases of these elements, in the same method. Most of those were relaxed by a learned potential and then loosely by DFT, which in a few left the potential's cell as it was.", "A label such as F1 counts that element's sites, in the structure's order.", "Our list of phases has no other structure of this formula, so none was compared.", "The gap of a halide in r²SCAN is typically 25 to 35% too narrow, by our tests."], "values": {"formation_energy_eV_per_atom": -2.216, "energy_above_hull_meV_per_atom": 0, "cohesive_energy_eV_per_atom": 3.48, "band_gap_eV": 4.51, "gap_is_direct": false, "least_direct_gap_eV": 4.57, "density_g_per_cm3": 3.74, "volume_Å3_per_atom": 21.97, "magnetic_order": "none", "dimensions_of_bonding": 3, "is_polar": false, "nearest_neighbours_Å": {"As–F": 1.76, "Rb–F": 2.9, "As–Br": 3.0}, "neighbours": {"Rb": "7 F at 2.90 to 3.28 Å and 3 Br (1 at 3.44, 1 at 3.48 and 1 at 3.58 Å) [1 more F at 3.93 Å]", "As": "3 F (1 at 1.76, 1 at 1.79 and 1 at 1.80 Å) and 2 Br at 3.00 and 3.04 Å [AsF₃ trigonal pyramid]", "Br": "2 As at 3.00 and 3.04 Å (92° apart) and 3 Rb (1 at 3.44, 1 at 3.48 and 1 at 3.58 Å)", "F1": "1 As at 1.76 Å and 2 Rb at 2.91 and 3.01 Å", "F2": "1 As at 1.80 Å and 3 Rb (1 at 2.94, 1 at 3.24 and 1 at 3.28 Å)", "F3": "1 As at 1.79 Å and 2 Rb at 2.90 and 3.05 Å"}, "shortest_distances_of_other_pairs_Å": {"Rb–As": 3.91}, "lowest_mixture_of_other_formulas": [{"formula": "RbAs4F13", "space_group": "I-4", "share_of_atoms": 0.692, "formation_energy_eV_per_atom": -2.392, "structure_is_by_analogy": true}, {"formula": "RbBr", "space_group": "Fm-3m", "share_of_atoms": 0.218, "formation_energy_eV_per_atom": -1.989, "structure_is_from": "the Materials Project"}, {"formula": "Rb3As2Br9", "space_group": "P6_3/mmc", "share_of_atoms": 0.09, "formation_energy_eV_per_atom": -1.181, "structure_is_from": "Alexandria"}], "energy_above_that_mixture_meV_per_atom": -21}, "structure": {"cell": {"a": 4.689, "b": 7.766, "c": 8.598, "alpha": 113.04, "beta": 99.37, "gamma": 105.99}, "sites": [["Rb", "2i", 0.0085, 0.3333, 0.1745], ["As", "2i", 0.3368, 0.1593, 0.7154], ["Br", "2i", 0.4644, 0.7775, 0.5835], ["F", "2i", 0.2562, 0.7415, 0.1873], ["F", "2i", 0.2902, 0.1349, 0.9101], ["F", "2i", 0.3498, 0.4122, 0.8085]], "relaxed_in": "r²SCAN", "before_relaxation": {"source": "a calculated one from the Open Quantum Materials Database", "space_group": "P-1", "cell": {"a": 4.571, "b": 7.346, "c": 8.33, "alpha": 111.13, "beta": 98.97, "gamma": 105.57}, "sites": [["Rb", "2i", 0.0188, 0.3283, 0.1687], ["As", "2i", 0.3227, 0.1487, 0.7067], ["Br", "2i", 0.4452, 0.7644, 0.5717], ["F", "2i", 0.2574, 0.755, 0.1884], ["F", "2i", 0.265, 0.1055, 0.9068], ["F", "2i", 0.3463, 0.4209, 0.809]]}}, "notes_on_the_results": {"notes": ["DFT reaches this structure both by itself and after a learned potential has taken the relaxation's first steps. No distortion of lower symmetry was looked for, except any that an order of spins or orbitals brings, so the crystal may be unstable against one.", "Through its 2 Br and 3 F, As shares an edge with 1 As. That count leaves out Rb.", "The formation energy is relative to bcc Rb, black As (not its usual form), solid Br₂ and F₂ molecules.", "The relaxed crystal is itself among the listed phases, one from OQMD.", "No moments survive from a start with parallel spins.", "The band gap is indirect, from the zone-boundary point k = (0, 0, 0.5) to the zone-boundary point k = (0, 0.5, −0.5). The least direct gap lies at the zone-boundary point k = (0, 0.5, −0.5). Here k is in the reciprocal axes of the conventional cell."]}, "run_times": {"relaxation_and_ground_state": ["The learned potential PET-MAD, first guess at the structure, which DFT may not use (12 atoms): 16 s on 4 vCPUs (AMD EPYC).", "r²SCAN single point, 2 runs (12 atoms, 45 k-points, spin-polarised): 18 to 23 s each on 4 vCPUs (Intel Xeon).", "r²SCAN single point (12 atoms, 160 k-points): 18 s on 16 vCPUs (Intel Xeon).", "r²SCAN relaxation, 2 runs (12 atoms): 8 s (45 k-points, 8 steps) and 10 s (36 k-points, 6 steps) on 16 vCPUs.", "r²SCAN single point with band energies (12 atoms, 45 k-points, bands at 152 k-points): 6 s on 16 vCPUs (AMD EPYC).", "r²SCAN single point with band energies (12 atoms, 45 k-points, bands at 30 k-points): 13 s on 4 vCPUs (Intel Xeon).", "Together these used 16 vCPU-minutes."]}}